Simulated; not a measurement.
{"formula": "Y4N2S3", "space_group": "Pnnm", "property": "point defect", "of": {"defect": "S vacancy", "site": ["S", "4g", 0.2974, 0.7972, 0]}, "method": {"name": "HSE06 supercell at one k-point, with the atoms held where r²SCAN left them after a search in PBEsol, and corrected for its size", "program": "VASP 6.6.1, with our DFT code for the band gap and the permittivities, and pydefect 0.10.1 for the correction", "known_error": "Seven anion vacancies' levels were 0.5 eV from measured ones on average."}, "notes": ["A shallow level's depth isn't the hybrid's own, since the model takes its mass and permittivity from the study in r²SCAN.", "The remaining notes are on the crystal's structure and ground state.", "The gap in r²SCAN is typically 20 to 30% too narrow, by our tests."], "caution": "Some of these results are doubtful; see the notes after them.", "structure": {"cell": {"a": 6.567, "b": 14.654, "c": 3.807}, "sites": [["Y", "4g", 0.213, 0.4366, 0], ["Y", "4g", 0.2849, 0.1552, 0], ["N", "4g", 0.1231, 0.5835, 0], ["S", "2a", 0, 0, 0], ["S", "4g", 0.2974, 0.7972, 0]], "relaxed_in": "r²SCAN", "starting_structure": "a calculated one from the Materials Project"}, "values": {"host_band_gap_eV": 2.13, "stable_charges": [2, 1, 0], "further_charges_may_be_stable": true, "transition_levels": [{"charges": "+2/+1", "above_valence_band_eV": 1.93, "below_conduction_band_eV": 0.2, "kind": "shallow donor"}, {"charges": "+1/0", "above_valence_band_eV": 2.07, "below_conduction_band_eV": 0.05, "kind": "shallow donor"}]}, "ground_state": {"method": "r²SCAN", "program": "our DFT code", "energy_above_hull_meV_per_atom": 42, "magnetic_order": "none"}, "notes_on_the_results": {"notes": ["Charges from +2 to 0 were calculated, in a supercell of 72 atoms whose images lie 10.1 Å apart. There, at one mean-value k-point, away from Γ, VASP relaxed six defect structures with PBEsol, and then, with r²SCAN, the best at each charge that the defect held. A relaxation stops, often at its first step in the second functional, once it is predicted to gain under 4 meV more in the first or 8 meV in the second, and that gain is counted. One that runs out of steps may have up to 50 meV left. The size correction (after Kumagai and Oba) uses a static permittivity of 14.9 to 16.5 by axis. Of two sites it is on the one that is lowest at a charge of +2, by 0.08 eV in PBEsol. Its other charges were started only there, and on another site its levels may differ.", "VASP then ran HSE06 on two of the defect's structures and on the perfect cell, with the atoms held. Those are the states that were stable in r²SCAN or might become so, and the hybrid hasn't tested any other charge. The valence-band top is the perfect cell's highest level, moved by r²SCAN's step from its k-point to the true top, and the gap of 2.1 eV is HSE06's by our DFT code.", "As the Fermi level rises through the gap, the defect's charge goes from +2 to +1, then 0. (+2/+1) is shallow: no deeper state of its electron was found, and a hydrogen-like model with a calculated band mass of 0.89 free-electron masses binds it by roughly 0.2 eV. (+1/0) is shallow: no deeper state of its electron was found, and a hydrogen-like model with a calculated band mass of 0.89 free-electron masses binds it by roughly 0.051 eV. No negative state was found to be stable in the gap.", "Counting from the valence-band top, the study from r²SCAN's energies, in the same gap, has (+2/+1) shallow, about 0.2 eV from the conduction-band bottom by a hydrogen-like model; (+1/0) shallow, about 0.051 eV from the conduction-band bottom by a hydrogen-like model.", "At a charge of +2, its 5 nearest Y (at first 2.79 to 2.87 Å away) move by 0.1 to 0.4 Å outwards, and its 3 nearest N (at first 3.35 Å away) move about 0.1 Å inwards.", "In HSE06 some of the charge is in a band at a charge of +1, so that state is left out.", "No run was made at a negative charge, since the search stops where PBEsol shows no level of the defect's own for more electrons, so such a state isn't ruled out.", "These further numbers aren't settled. A state at a charge of +1 isn't counted, since some of the charge is in a band. If it is counted, then by HSE06's own states, at +2 and +1, (+2/+1) lies 0.26 eV below the conduction-band bottom. The energy of so spread an electron depends on the cell. At its one k-point, the perfect crystal's lowest empty level lies 0.27 eV above the conduction-band bottom, and the electron gains up to 0.09 eV by exchange with itself.", "The study in r²SCAN has these doubts, which the hybrid hasn't tested. With the Fermi level at the valence-band top, N on S's site and a distant vacancy of N together cost 1.5 eV less, so there this vacancy may turn into such a pair.", "The remaining notes are on the crystal's structure and ground state.", "The crystal lies 42 meV per atom above another structure of this formula, one from the Materials Project in space group C2/m."]}, "run_times": {"this_property": ["Our DFT code, r²SCAN single point (18 atoms, 24 k-points): 20 s on 4 vCPUs (Intel Xeon).", "Our DFT code, HSE06 single point with band energies (18 atoms, 40 k-points, bands at 3 k-points): 3.3 min on 16 vCPUs (Intel Xeon).", "Our DFT code, r²SCAN single point with band energies (18 atoms, 64 k-points, bands at 4 k-points): 29 s on 4 vCPUs (Intel Xeon).", "Our DFT code, r²SCAN DFPT Γ-point phonons, permittivity and Born charges with their ground state (18 atoms, 40 k-points, further k-points of its own for the field's response): 53 s on 16 vCPUs (Intel Xeon).", "pydefect, finite-size charge corrections, 10 runs: 2 to 4 s each on 4 vCPUs (AMD EPYC), summing to 26 s.", "Its runs, timed or not, include those on the perfect crystal, and the semilocal search for the defect's structures."]}}